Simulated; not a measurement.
{"formula": "Mg3CuAl3Ge2", "space_group": "P-62m", "property": "relaxed structure and formation energy", "method": {"name": "r²SCAN", "program": "dft", "known_error": "On alloys and other crystals with few anions or none in our tests, it missed measured formation enthalpies by 0.05 eV per atom and volumes by 1.5% on average. Its competing phases and elements may have used any of our builds. Put on one zero, their energies agreed within 0.13 meV per atom in nine of ten, but about one magnetic run in fifty ended in another state."}, "notes": ["A learned potential took the relaxation's first steps, and DFT finished it. No distortion of lower symmetry was looked for, except any that an order of spins or orbitals brings, so the crystal may be unstable against one.", "The hull is built from a list of measured and predicted phases of these elements, in the same method. Most of those were relaxed by a learned potential and then loosely by DFT, which in a few left the potential's cell as it was.", "In our tests the cohesive energies of 22 transition metals missed by 0.4 eV per atom on average, and a compound carries its elements' errors in proportion.", "The states at the Fermi level are averaged over about 0.1 eV.", "The formation energy is relative to hcp Mg, fcc Cu, fcc Al and diamond Ge.", "Our list of phases has no other structure of this formula, so none was compared."], "values": {"formation_energy_eV_per_atom": -0.191, "energy_above_hull_meV_per_atom": 60, "cohesive_energy_eV_per_atom": 3.25, "band_gap_eV": 0.0, "states_at_fermi_level_per_eV_per_atom": 0.3, "unenhanced_sommerfeld_coefficient_mJ_per_K2_per_mol_of_atoms": 0.71, "density_g_per_cm3": 3.88, "volume_Å3_per_atom": 17.25, "magnetic_order": "none", "dimensions_of_bonding": 3, "is_polar": false, "nearest_neighbours_Å": {"Cu–Al": 2.56, "Al–Ge": 2.6, "Mg–Cu": 2.68}, "neighbours": {"Mg": "1 Cu at 2.68 Å, 4 Ge at 2.86 Å and 6 Al (4 at 3.08 and 2 at 3.14 Å)", "Cu": "6 Al at 2.56 Å and 3 Mg at 2.68 Å", "Al": "2 Cu at 2.56 Å, 2 Ge at 2.60 Å, 2 Al at 2.76 Å and 6 Mg (4 at 3.08 and 2 at 3.14 Å)", "Ge": "3 Al at 2.60 Å and 6 Mg at 2.86 Å"}, "shortest_distances_of_other_pairs_Å": {"Mg–Mg": 3.53, "Ge–Ge": 3.86}, "lowest_mixture_of_other_formulas": [{"formula": "Mg2Ge", "space_group": "Fm-3m", "share_of_atoms": 0.444, "formation_energy_eV_per_atom": -0.351, "structure_is_from": "the Materials Project"}, {"formula": "CuAl2", "space_group": "Fm-3m", "share_of_atoms": 0.333, "formation_energy_eV_per_atom": -0.211, "structure_is_from": "the Materials Project"}, {"formula": "MgAl2Ge2", "space_group": "P-3m1", "share_of_atoms": 0.185, "formation_energy_eV_per_atom": -0.13, "structure_is_from": "the Materials Project"}, {"formula": "Al", "share_of_atoms": 0.037}], "energy_above_that_mixture_meV_per_atom": 60}, "structure": {"cell": {"a": 6.678, "c": 4.02}, "sites": [["Mg", "3f", 0.4007, 0, 0], ["Cu", "1a", 0, 0, 0], ["Al", "3g", 0.7617, 0, 0.5], ["Ge", "2d", "1/3", "2/3", 0.5]], "relaxed_in": "r²SCAN", "before_relaxation": {"source": "a calculated one from the Alexandria database", "space_group": "P-62m", "cell": {"a": 6.774, "c": 4.011}, "sites": [["Mg", "3f", 0.3989, 0, 0], ["Cu", "1a", 0, 0, 0], ["Al", "3g", 0.7616, 0, 0.5], ["Ge", "2d", "1/3", "2/3", 0.5]]}}, "notes_on_the_results": {"notes": ["No moments survive from a start with parallel spins.", "Its electrons could fill whole bands, but these overlap the next by at least 1.18 eV."]}, "run_times": {"relaxation_and_ground_state": ["The learned potential PET-MAD, first guess at the structure, which DFT may not use (9 atoms): 15 s on 4 vCPUs (AMD EPYC).", "r²SCAN single point, 4 runs (9 atoms): from 5 s (243 k-points, light settings) to 10 s (768 k-points) on 4 vCPUs (AMD EPYC), summing to 30 s.", "r²SCAN relaxation (9 atoms, 324 k-points, 4 steps): 10 s on 4 vCPUs (AMD EPYC).", "r²SCAN single point with band energies (9 atoms, 360 k-points, bands at 134 k-points): 14 s on 4 vCPUs (AMD EPYC).", "Together these used 4.6 vCPU-minutes."]}}